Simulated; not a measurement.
{"formula": "Y2NbRuSi2", "space_group": "P-4m2", "property": "Bader charges", "method": {"name": "r²SCAN, with Bader's analysis of the density", "program": "our DFT code", "known_error": "In our tests on over 100 crystals, our DFT code's and VASP's mean charges of an element differed by 0.01 e in the median, and by about 0.3 e at most, in perchlorates, where our DFT code's match a calculation with all the electrons."}, "notes": ["A Bader charge is not an oxidation state: in a salt it's usually smaller, and in an alloy it also counts how the atoms share the space.", "Our own script averages the atoms' charges, and gives any maximum of the density on a bond between two like atoms of a non-metal or metalloid to those atoms.", "Electrons between the atoms, as in an electride, count as an atom's unless the density has a maximum there.", "The remaining notes are on the crystal's structure and ground state.", "r²SCAN can give a metal moments that are too large, or that the real one lacks, and can choose the wrong order."], "structure": {"cell": {"a": 3.97, "c": 7.506}, "sites": [["Y", "2g", 0, 0.5, 0.3474], ["Nb", "1a", 0, 0, 0], ["Ru", "1b", 0.5, 0.5, 0], ["Si", "2g", 0, 0.5, 0.7753]], "relaxed_in": "r²SCAN", "starting_structure": "a calculated one from the Open Quantum Materials Database"}, "values": {"mean_charges_e": {"Y": 1.48, "Nb": 0.99, "Ru": -0.98, "Si": -1.48}, "mean_basin_volumes_Å3": {"Y": 17.2, "Nb": 14.8, "Ru": 20.1, "Si": 24.4}}, "ground_state": {"method": "r²SCAN", "program": "our DFT code", "energy_above_hull_meV_per_atom": 84, "magnetic_order": "antiferromagnetic"}, "run_times": {"this_property": ["Our DFT code, r²SCAN single point with Bader charges (12 atoms, 392 k-points, spin-polarised): 29 s on 16 vCPUs (AMD EPYC)."]}}